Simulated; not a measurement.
{"formula": "Cs2Cu3SnF12", "space_group": "R-3m", "property": "Mössbauer parameters", "of": {"nucleus": "119Sn"}, "method": {"name": "r²SCAN", "program": "dft", "known_error": "In our tests its isomer shifts missed 27 measured ones by 0.12 mm/s on average, and its splittings were typically a quarter off, and too large for tin(II)."}, "notes": ["The parameters are for atoms at rest. Velocities are for the γ ray of 23.87 keV. They are calculated without the U, on the structure and in the magnetic order that r²SCAN+U gave. The splitting has the sign of eQVzz, for the excited level's tabulated quadrupole moment Q of −132 mb (Stone, IAEA, INDC(NDS)-0833, 2021).", "The hyperfine field rests on the calculated magnetic order, leaves out its orbital and dipolar parts, and isn't given as a value. At Sb in Pd₂MnSb it was 15% too large (Phys. Rev. C 13, OSTI 7362589).", "The isomer shift is against CaSnO₃ or SnO₂, from the density at the nucleus by a straight line that is fitted to the measured shifts of 27 sites. How well it ranks similar crystals hasn't been tested.", "Spin–orbit coupling is left out, which can move the gradients at and beside Sn. In our tests it moved some heavy elements' by next to nothing, and Bi's in Bi₂Se₃ by over half.", "The gradients are those of the magnetic state, whose order, uneven filling of the orbitals or slight distortion can give a site a gradient or an asymmetry that the structure's symmetry forbids.", "The remaining notes are on the crystal's structure and ground state.", "A non-collinear magnetic order, of which none was calculated, may be lower.", "In our tests on five chlorides and bromides, the gap in r²SCAN with a U was up to 1.5 eV too narrow. We have tested no fluoride, whose gap may be several eV too narrow.", "r²SCAN+U can choose the wrong magnetic order, or give one to a crystal that really has none."], "caution": "The crystal's structure or ground state is in some doubt; see the notes after the results.", "values": {"sites": {"Sn": {"isomer_shift_mm_per_s": -0.22, "quadrupole_splitting_mm_per_s": -0.2, "Vzz_1e21_V_per_m2": 2.36, "asymmetry": 0.02, "Vzz_axis": "along c", "contact_hyperfine_field_T": null}}}, "structure": {"cell": {"a": 7.13, "c": 20.276}, "sites": [["Cs", "6c", 0, 0, 0.394], ["Cu", "9d", 0.5, 0, 0.5], ["Sn", "3a", 0, 0, 0], ["F", "18h", 0.1301, 0.8699, 0.1828], ["F", "18h", 0.133, 0.867, 0.9459]], "relaxed_in": "r²SCAN+U (U = 3 eV on Cu)", "starting_structure": "a calculated one from the Materials Project"}, "ground_state": {"method": "r²SCAN+U", "program": "dft", "energy_above_hull_meV_per_atom": 0, "magnetic_order": "antiferromagnetic"}, "notes_on_the_results": {"notes": ["At Sn the calculation gives a contact hyperfine field of size 1.4 T.", "By Löwdin's projections, Sn's valence shell holds 0.72 s and 1.23 p electrons, of which the p orbital along the axis of Vzz holds 0.41 electrons, and the two across it 0.41 each on average. These counts move charge from anions to cations, so they compare only between sites with like neighbours, and to about 0.03 electron. In our tests an imbalance of under 0.2 electron followed the gradient poorly. In a few test crystals an s electron was worth about +3.6 mm/s of shift, and a p electron −0.4.", "The remaining notes are on the crystal's structure and ground state.", "In its magnetic order, a distortion shifts atoms by up to 0.02 Å, which is averaged out in the structure that is given.", "The electrons with a U may settle in several states, and this is the lowest that a search found in this cell."]}, "run_times": {"this_property": ["r²SCAN single point, 3 runs (36 atoms, spin-polarised): from 47 s (18 k-points) to 2.4 min (72 k-points) on 16 vCPUs (AMD EPYC), summing to 5.3 min.", "r²SCAN single point with electric field gradients (36 atoms, 72 k-points, spin-polarised): 1.8 min on 16 vCPUs (AMD EPYC).", "Together these used 1.9 vCPU-hours."]}}